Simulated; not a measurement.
{"formula": "C14H22Cu3O16S2", "space_group": "P-1", "property": "magnetic ordering temperature, exchange couplings and magnons", "method": {"name": "r²SCAN+rVV10 fit to collinear orders' energies, with a classical Monte Carlo", "program": "The DFT code and UppASD 6.0.2", "known_error": "Our tests had too few crystals with such spins to give its error."}, "notes": ["The couplings are from the energies of collinear orders, with the relaxed crystal held. 16 runs were made, in cells of up to 114 atoms. The k-meshes have 12 to 24 points.", "This fit gave KCuF₃ five times its measured temperature, so with spins on Cu its temperatures may be far too high.", "The Curie–Weiss temperature is much rougher than an ordering temperature, and can have the wrong sign where couplings compete.", "A coupling's neighbours are the number of such pairs that an atom of its first site has, on average.", "With the same couplings, quantum spins S would have mean-field and Curie–Weiss temperatures (S + 1)/S times as large as these classical ones.", "An element's sites are numbered as they come in the structure.", "The remaining notes are on the crystal's structure and ground state.", "r²SCAN binds monovalent Cu in oxides too weakly against divalent Cu and the metal, by about 0.1 eV for each Cu atom in our test against measurement. So it makes Cu₂O unstable against CuO and Cu, though the real one is stable.", "Without a U, the gap in r²SCAN+rVV10 of a compound with moments on an open d shell can be several times too narrow.", "r²SCAN+rVV10 can choose the wrong magnetic order, or give one to a crystal that really has none."], "caution": "Some of these results are doubtful; see the notes after them.", "structure": {"cell": {"a": 5.564, "b": 8.831, "c": 11.971, "alpha": 86.23, "beta": 75.62, "gamma": 78.02}, "sites": [["Cu", "1a", 0, 0, 0], ["Cu", "2i", 0.4456, 0.0932, 0.1069], ["H", "2i", 0.0353, 0.9978, 0.3677], ["H", "2i", 0.0476, 0.3172, 0.1681], ["H", "2i", 0.0915, 0.2335, 0.5021], ["H", "2i", 0.1119, 0.2777, 0.7026], ["H", "2i", 0.1497, 0.8131, 0.6287], ["H", "2i", 0.2473, 0.6902, 0.9556], ["H", "2i", 0.299, 0.9664, 0.5647], ["H", "2i", 0.2839, 0.7037, 0.0804], ["H", "2i", 0.2895, 0.182, 0.9271], ["H", "2i", 0.2918, 0.384, 0.1617], ["H", "2i", 0.3292, 0.3623, 0.3396], ["C", "2i", 0.1512, 0.9358, 0.6356], ["C", "2i", 0.206, 0.954, 0.7503], ["C", "2i", 0.2079, 0.3107, 0.5171], ["C", "2i", 0.2205, 0.3339, 0.6302], ["C", "2i", 0.3406, 0.3846, 0.4255], ["C", "2i", 0.3686, 0.4313, 0.6495], ["C", "2i", 0.4917, 0.4876, 0.4426], ["O", "2i", 0.0168, 0.9786, 0.8359], ["O", "2i", 0.2128, 0.3582, 0.8655], ["O", "2i", 0.2266, 0.2886, 0.1712], ["O", "2i", 0.2618, 0.6236, 0.8174], ["O", "2i", 0.2697, 0.7616, 0.0092], ["O", "2i", 0.3104, 0.084, 0.9712], ["O", "2i", 0.3657, 0.5768, 0.1954], ["O", "2i", 0.4349, 0.9389, 0.7537], ["S", "2i", 0.3704, 0.4579, 0.7948]], "relaxed_in": "r²SCAN+rVV10", "starting_structure": "a measured one from the Crystallography Open Database"}, "values": {"neel_temperature_K": null, "mean_field_temperature_K": 83, "curie_weiss_temperature_K": -26, "model_keeps_the_order": true, "magnon_bandwidth_meV": 58, "fastest_magnon_speed_km_per_s": 11, "mean_spins_with_what_they_induce_μB": {"Cu1": 1.0, "Cu2": 1.0}, "chief_couplings": [{"pair": "Cu1–Cu2", "distance_Å": 2.99, "neighbours": 2, "spins": "parallel", "J_meV": 5.5}, {"pair": "Cu1–Cu2", "distance_Å": 3.32, "neighbours": 2, "spins": "opposed", "J_meV": -5.0}, {"pair": "Cu2–Cu2", "distance_Å": 3.0, "neighbours": 1, "spins": "opposed", "J_meV": -11.4}, {"pair": "Cu2–Cu2", "distance_Å": 5.56, "neighbours": 2, "spins": "opposed", "J_meV": 0.02}, {"pair": "Cu2–Cu2", "distance_Å": 5.98, "neighbours": 1, "spins": "parallel", "J_meV": 0.05}, {"pair": "Cu2–Cu2", "distance_Å": 9.59, "neighbours": 1, "spins": "opposed", "J_meV": 0.01}, {"pair": "Cu1–Cu1", "distance_Å": 5.56, "neighbours": 2, "spins": "opposed", "J_meV": 0.16}]}, "ground_state": {"method": "r²SCAN+rVV10", "program": "dft", "energy_above_hull_meV_per_atom": 164, "magnetic_order": "antiferromagnetic"}, "notes_on_the_results": {"notes": ["They are fitted to E = −Σ J e·e over pairs of unit vectors, so a positive J favours parallel spins. There are 8 couplings, out to 9.6 Å, which take in those of longer bonds. Of the couplings, 1 is too small to tell from none, and taken as none. The fit has no separate term for one bond within that reach, at 6.64 Å, so its coupling is either missing or taken in by others. The fit misses the energies by 0.00 meV per spin, where those energies span 15 meV per spin.", "All of one atom's couplings add up to: Cu1 +20.8, Cu2 +21.9 meV. In such a sum each counts as positive where it favours this order. In the model, parallel spins lie 14 meV per spin above this order, with the structure held.", "This order isn't quite stable in the model, but cooling it in UppASD finds nothing that is lower by a thousandth of its energy.", "In a classical Monte Carlo (UppASD) it orders at 2.2 K, against 83 K in mean field. Its couplings of over a twentieth of the strongest join the spins only into chains. The Monte Carlo's figure then rests on what little holds the order together, and on the shape of the sample that was simulated, so it isn't given as a value. Whether and where the real crystal orders would also depend on quantum fluctuations and on the anisotropy, which is left out.", "The magnons are from linear spin-wave theory without anisotropy. The long waves' speed in the slowest direction couldn't be settled."]}, "run_times": {"this_property": ["r²SCAN+rVV10 single point, 16 runs (spin-polarised): from 23 s (57 atoms, 24 k-points) to 47 s (114 atoms, 12 k-points) on 16 vCPUs, summing to 9.6 min.", "UppASD, classical Heisenberg Monte Carlo temperature scan with the model's ground state and spin waves (6 spins and 20 couplings per cell, supercells of some thousands of spins): 37 s on 16 vCPUs (AMD EPYC).", "Together these used 2.7 vCPU-hours."]}}